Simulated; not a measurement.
{"formula": "MoB", "space_group": "Cmcm", "property": "surface energy and work function", "of": {"face": "(0 1 0)", "termination": "Mo, with B at 0.72 Å beneath it as cut"}, "method": {"name": "r²SCAN on a slab", "program": "dft", "known_error": "In our r²SCAN tests, work functions were 0.2 eV too low on average and up to 0.7 (37 faces of 16 crystals), and five elements' mean surface energies within 21% of measurement; compounds' are untested."}, "notes": ["The surface stress is rough: in our test on one face of a metal, it went from 0.8 to 1.9 N/m with the mesh and the thickness.", "The cut breaks 41.2 Mo–Mo (2.84 Å) and 20.6 Mo–B (2.51 Å) bonds per nm², for the two new faces together.", "The slab is bare and stoichiometric. A learned potential (PET-OMat) chose its cut and starting positions, from which r²SCAN relaxed it. A reconstruction may have been missed, and no other thickness was tried.", "The remaining notes are on the crystal's structure and ground state.", "A real form can lie above another if it is made at high pressure or temperature. DFT can also misrank two forms, as r²SCAN puts rutile above anatase, and hcp Co above bcc."], "structure": {"cell": {"a": 3.147, "b": 8.493, "c": 3.083}, "sites": [["Mo", "4c", 0, 0.1444, 0.25], ["B", "4c", 0, 0.4402, 0.25]], "relaxed_in": "r²SCAN", "starting_structure": "a calculated one from the Materials Project", "slab": {"atoms": 16, "thickness_A": 17.0, "surface_cell": {"a": 3.08, "b": 3.15, "gamma": 90.0}}}, "values": {"surface_energy_J_per_m2": 3.1, "work_function_eV": 4.13, "tensile_surface_stress_averaged_over_directions_N_per_m": 2.3, "outer_atoms_move_out_from_slab_middle_A": {"Mo": -0.11}}, "ground_state": {"method": "r²SCAN", "program": "dft", "energy_above_hull_meV_per_atom": 12, "magnetic_order": "none"}, "notes_on_the_results": {"notes": ["Another cut of this face gives 2.8 J/m².", "The remaining notes are on the crystal's structure and ground state.", "The crystal lies 12 meV per atom above another structure of this formula, a measured one (COD 9008953) in space group I4_1/amd."]}, "run_times": {"this_property": ["The learned potential PET-OMat, first guess at the structure, which DFT may not use (4 atoms): 8 s on 4 vCPUs (Intel Xeon).", "The learned potential PET-OMat, screening and relaxations of candidate slabs, 3 runs (at most 112 atoms): from 29 s (1 face) to 77 s (12 faces) on 16 vCPUs (AMD EPYC), summing to 2.3 min.", "r²SCAN relaxation in a fixed cell, 4 runs (cell with vacuum): from 13 s (16 atoms, 144 k-points, 5 steps) to 29 s (28 atoms, 72 k-points, 7 steps) on 16 vCPUs (AMD EPYC), summing to 72 s.", "r²SCAN single point, 4 runs (cell with vacuum): from 14 s (16 atoms, 324 k-points) to 31 s (28 atoms, 156 k-points) on 16 vCPUs (AMD EPYC), summing to 82 s.", "r²SCAN single point, 3 runs (4 atoms): from 16 s (7,128 k-points) to 28 s (4,836 k-points) on 4 vCPUs (AMD EPYC), summing to 63 s.", "Together these used 82 vCPU-minutes.", "These runs were for 4 cuts of its faces together."]}}